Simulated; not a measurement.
{"property": "core-level binding energies and their shifts (XPS)", "surface": "hydroxylated monoclinic HfO₂(-111), with 2.3 terminal OH, 2.3 bridging OH and 2.3 H₂O per nm²", "species": "Zr(NMe2)4 (tetrakis(dimethylamido)zirconium), after a reaction on the surface. It has become C8H26N4Zr (with H2 from the slab, bonded to the surface's O). Within the slab 2 O–H bonds opened.", "structure_from": "r²SCAN+rVV10 in our DFT code relaxed it, after a search with a learned potential. That search was for the whole adsorbate and met this product on the way, so other products may lie lower, and the barrier to it wasn't calculated. In that functional it lies at -2.08 eV from the clean slab and the free adsorbate.", "series": ["Core levels of the products of the adsorption of compounds of Zr on hydroxylated monoclinic HfO₂(-111), with 2.3 terminal OH, 2.3 bridging OH and 2.3 H₂O per nm², changing the ligands", "Core levels of the products of the adsorption of the compounds M(NMe2)4 on hydroxylated monoclinic HfO₂(-111), with 2.3 terminal OH, 2.3 bridging OH and 2.3 H₂O per nm², changing the central atom M", "Core levels of the products of the adsorption of Zr(NMe2)4 on monoclinic HfO₂(-111), changing how the surface is ended"], "slab": "The slab was cut from the bulk crystal, with 3 trilayers, of which the lowest is held. Water was partly split on it, at places that were sought with the learned potential PET-MAD and ranked in r²SCAN+rVV10. Its back has the same ending, which is held too. Here its cell has 48 H, 84 O, 36 Hf, Zr, 8 C and 4 N in all, on 1.31 nm², which makes 0.76 of the added species per nm².", "definition": "A binding energy is the energy that takes one electron out of that atom's core shell, with the other electrons relaxed and the nuclei held, as in the main line of an X-ray photoelectron spectrum (XPS). It counts from the clean face's vacuum level, with the substrate's own lines held where they are on the clean face, as spectra are aligned in practice. A measured spectrum counts from the sample's Fermi level, and so lies several eV lower, so it's the distances between the lines here, the substrate's included, that compare with one. A shift is this line less the other, so that a positive one is a higher binding energy. Its initial-state part is the change in the depth of the shell's Kohn–Sham level without a hole, and its final-state part is the rest, which is negative where the hole is better screened. Satellites, multiplets and vibrations are left out.", "method": "Plane-wave PAW DFT in VASP 6.6.1, in r²SCAN, HSE06 and PBEsol, all on that one structure, with a cutoff of 450 eV, real-space projectors, Gaussian smearing of 0.05 eV, the Γ point, and the Coulomb kernel cut off across the vacuum. The PAW files are H, O, Hf_sv_GW, Zr_sv, C and N_GW. Each energy is the difference of two self-consistent total energies, with and without the hole (ΔSCF). The hole is spherical and has no spin, and the rest of the core is frozen. The runs have no spin. The electron leaves the slab. Our own classical correction turns the thin slab, with a hole in every cell, into a thick solid with one hole. It treats the hole as a charge in a layered dielectric (after Komsa and Pasquarello, Phys. Rev. Lett. 110, 095505, 2013), whose permittivity is the slab's own answer to a field in r²SCAN. With a hole the bands' fillings are held, with few or no empty bands, so VASP's warnings of too few bands and of their order are expected. The energy is minimised until a step gains under 3 meV, or for at most 16 steps (twice, if those still gain over 30), in PBEsol from the ground state's orbitals, and then in each other functional from the last one's. That aims at the state which grows out of the ground state, though where the hole pulls an empty level down, electrons can drift into it. Charges are Bader's, from critic2, and count the hole's own. They're only a rough guide to a shift, since a hole makes its atom's basin swell, and the border between two atoms of one element moves easily. So a species' gain of Bader electrons overstates what the hole draws from the slab, most of all where its atom is bonded to the surface. A bond here is a distance within about 0.4 Å of the sum of two covalent radii.", "scale": "The calculation gives only differences, so each functional is made to match one measured line of each element, which no shift depends on: Zr 3d5/2 at 178.8 eV from the Fermi level in zirconium (as given by the X-Ray Data Booklet), with HSE06 made to match r²SCAN on ZrCl4 gas instead; N 1s at 405.52 eV in NH3 gas (as given by Jana and Herbert, 2023); C 1s at 290.84 eV in CH4 gas (as given by Wang and Chong, 2025); O 1s at 539.9 eV in H2O gas (as given by Ozaki et al., 2016); Hf 4f7/2 at 14.2 eV from the Fermi level in hafnium (as given by the X-Ray Data Booklet), with HSE06 made to match r²SCAN on HfCl4 gas instead. ", "known_errors": "Our lab check was on OH, water and small molecules on oxides, half of them on TiO₂. r²SCAN missed 14 measured shifts between two lines of one element in one sample by 0.30 eV on average, or 11% of their mean size (HSE06 by 0.31 eV and PBEsol by 0.29 eV), and by 1.1 at most, and had the right sign in 14 of the 14 of 0.2 eV or more. It missed 4 distances between lines of unlike elements by 0.34 eV on average, or 0.16% (HSE06 by 0.26 eV and PBEsol by 0.53 eV), and by 0.5 at most. That met our own marks. It had no case like this one, with such a species on this sort of substrate, so these values' errors may be larger. A transition metal's own line in a compound is less sure: r²SCAN missed 6 measured shifts of Ti, Cr, Fe and Co between gases by 0.45 eV on average, or 18% (HSE06 by 0.30 eV). The scale of Zr and Hf is set in a metallic crystal, and carries over to other materials less well. On such scales r²SCAN's binding energies of gases were off from measurements by -0.1 to +0.1 eV for Sn, -1.2 to -0.3 eV for Ti, -1.1 to -0.3 eV for Cr, +0.3 to +0.4 eV for Fe and +0.2 to +0.9 eV for Co (at most 0.3%), and no other element was tested. A distance between such a line and another element's has that error too, and shifts between like compounds should be surer. On the molecules by which we chose the PAW files, r²SCAN's shifts differed on average from those of all-electron PySCF, whose whole core relaxes, by 0.05 eV for Zr (2%; 4 molecules; 0.05 eV in the final-state part alone), 0.04 eV for N (1%; 8 molecules; 0.02 eV in the final-state part alone), 0.05 eV for C (1%; 10 molecules; 0.03 eV in the final-state part alone), 0.03 eV for O (2%; 8 molecules; 0.05 eV in the final-state part alone) and 0.04 eV for Hf (2%; 3 molecules; 0.25 eV in the final-state part alone). In tests on a few insulators and semiconductors, a line moved by 0.03 eV on average and 0.16 at most with the holes twice as far apart, at the same coverage (21 holes, in PBEsol); by 0.03 eV on average and 0.10 at most with a thicker slab (9 holes, in PBEsol); by 0.01 eV on average and 0.08 at most with a finer k-mesh (15 holes, in PBEsol); by 0.03 eV on average and 0.13 at most with a cutoff of 600 eV and exact projectors (9 holes, in r²SCAN). Between our thin slabs of one compound, the distance of the substrate's own lines from each other varies by up to about 0.4 eV (0.7 in SrTiO₃). No shift of a surface species from a free molecule was checked against measurements, and such a one also has the error of the face's vacuum level. The lines are for this coverage, and include the field of the species in the other cells. In three PBEsol tests outside metals, a quarter of the coverage moved a line by 0.14 to 0.37 eV, or 14 to 27% of the species' change to the vacuum level. A line also depends on its structure: bonds 0.02 Å shorter moved one molecule's Hf 4f by 0.22 eV.", "substrate": {"about": "Its own lines are of a hole on one atom near the clean slab's middle, which is only 5 Å under its outermost atoms, moved by their initial-state shifts to the mean of that element's atoms there.", "binding_energy_eV": {"Hf 4f7/2": {"r²SCAN": 20.85, "HSE06": 20.83, "PBEsol": 20.5}, "O 1s": {"r²SCAN": 534.74, "HSE06": 534.72, "PBEsol": 534.89}}, "standard_deviation_of_those_atoms'_levels_in_r²SCAN_eV": {"Hf": 0.04, "O": 0.27}, "electronic_permittivity_in_the_slab's_middle_in_r²SCAN": 4.5, "change_of_the_vacuum_level_from_the_clean_face's_in_r²SCAN_eV": -1.35}, "lines": [{"line": "Zr 3d5/2", "atom": "Zr1", "which_is": "Zr in C8H26N4Zr, bonded to 4 N, and to O of the surface", "atoms_like_it_with_itself": 1, "bond_lengths_ang": {"N": [2.03, 2.03, 2.37, 2.38], "surface O": [2.01]}, "height_over_the_clean_face's_outermost_heavy_atom_ang": 1.8, "binding_energy_eV": {"r²SCAN": 186.41, "HSE06": 186.48, "PBEsol": 186.05}, "shifts": [{"from": "free Zr(NMe2)4's Zr bonded to 4 N", "eV": {"r²SCAN": 1.19, "HSE06": 1.26, "PBEsol": 1.12}, "initial-state_part_in_r²SCAN_eV": 1.96, "final-state_part_in_r²SCAN_eV": -0.77}], "in_r²SCAN": {"bader_charge_without_and_with_the_hole_e": [2.43, 2.37], "species'_gain_of_bader_electrons_with_the_hole": 0.27, "correction_for_the_hole's_images_already_included_eV": 3.02}}, {"line": "N 1s", "atom": "N2", "which_is": "N in C8H26N4Zr, bonded to H, 2 C and Zr", "atoms_like_it_with_itself": 2, "bond_lengths_ang": {"H": [1.05], "C": [1.47, 1.47], "Zr": [2.38]}, "hydrogen_bonds": ["donated to O, 1.69 Å from the H"], "height_over_the_clean_face's_outermost_heavy_atom_ang": 1.8, "binding_energy_eV": {"r²SCAN": 404.68, "HSE06": 404.81, "PBEsol": 404.7}, "shifts": [{"from": "free Zr(NMe2)4's N bonded to 2 C and Zr", "eV": {"r²SCAN": 1.84, "HSE06": 1.94, "PBEsol": 1.69}, "initial-state_part_in_r²SCAN_eV": 2.19, "final-state_part_in_r²SCAN_eV": -0.35}], "in_r²SCAN": {"bader_charge_without_and_with_the_hole_e": [-1.26, -1.22], "species'_gain_of_bader_electrons_with_the_hole": 0.13, "correction_for_the_hole's_images_already_included_eV": 2.99}}, {"line": "C 1s", "atom": "C3", "which_is": "C in C8H26N4Zr, bonded to 3 H and N", "atoms_like_it_with_itself": 8, "bond_lengths_ang": {"H": [1.09, 1.09, 1.1], "N": [1.47]}, "height_over_the_clean_face's_outermost_heavy_atom_ang": 1.6, "binding_energy_eV": {"r²SCAN": 291.11, "HSE06": 291.19, "PBEsol": 290.99}, "shifts": [{"from": "free Zr(NMe2)4's C bonded to 3 H and N (the mean of 8 such atoms, at 290.89 eV in r²SCAN, which lie from 290.81 to 290.98)", "eV": {"r²SCAN": 0.21, "HSE06": 0.27, "PBEsol": 0.12}, "initial-state_part_in_r²SCAN_eV": 1.16, "final-state_part_in_r²SCAN_eV": -0.95}], "in_r²SCAN": {"bader_charge_without_and_with_the_hole_e": [0.34, -0.79], "species'_gain_of_bader_electrons_with_the_hole": 0.11, "range_of_the_like_atoms'_initial-state_shifts_from_this_one_eV": [-0.19, 0.35], "correction_for_the_hole's_images_already_included_eV": 2.94}}, {"line": "N 1s", "atom": "N4", "which_is": "N in C8H26N4Zr, bonded to 2 C and Zr", "atoms_like_it_with_itself": 2, "bond_lengths_ang": {"C": [1.44, 1.45], "Zr": [2.03]}, "height_over_the_clean_face's_outermost_heavy_atom_ang": 2.8, "binding_energy_eV": {"r²SCAN": 403.47, "HSE06": 403.54, "PBEsol": 403.6}, "shifts": [{"from": "free Zr(NMe2)4's N bonded to 2 C and Zr", "eV": {"r²SCAN": 0.63, "HSE06": 0.66, "PBEsol": 0.59}, "initial-state_part_in_r²SCAN_eV": 1.47, "final-state_part_in_r²SCAN_eV": -0.84}], "in_r²SCAN": {"bader_charge_without_and_with_the_hole_e": [-1.29, -1.21], "species'_gain_of_bader_electrons_with_the_hole": 0.14, "correction_for_the_hole's_images_already_included_eV": 3.08}}, {"line": "O 1s", "atom": "O5", "which_is": "surface O bonded to H and Hf, and to Zr of the species", "atoms_like_it_with_itself": 1, "bond_lengths_ang": {"H": [1.04], "Hf": [2.34], "species Zr": [2.01]}, "hydrogen_bonds": ["accepted from O, 2.11 Å from the H", "donated to O, 1.49 Å from the H"], "height_over_the_clean_face's_outermost_heavy_atom_ang": -0.2, "binding_energy_eV": {"r²SCAN": 536.34, "HSE06": 536.35, "PBEsol": 536.34}, "shifts": [{"from": "the substrate's own line", "eV": {"r²SCAN": 1.61, "HSE06": 1.62, "PBEsol": 1.45}, "initial-state_part_in_r²SCAN_eV": 1.21, "final-state_part_in_r²SCAN_eV": 0.4}], "in_r²SCAN": {"bader_charge_without_and_with_the_hole_e": [-1.36, -0.82], "correction_for_the_hole's_images_already_included_eV": 2.81}}, {"line": "O 1s", "atom": "O6", "which_is": "surface O bonded to H and Hf", "atoms_like_it_with_itself": 1, "bond_lengths_ang": {"H": [0.97], "Hf": [2.05]}, "hydrogen_bonds": ["donated to O, 2.15 Å from the H", "accepted from N, 1.69 Å from the H"], "height_over_the_clean_face's_outermost_heavy_atom_ang": 0.0, "binding_energy_eV": {"r²SCAN": 535.08, "HSE06": 535.04, "PBEsol": 535.13}, "shifts": [{"from": "the substrate's own line", "eV": {"r²SCAN": 0.34, "HSE06": 0.31, "PBEsol": 0.24}, "initial-state_part_in_r²SCAN_eV": -0.56, "final-state_part_in_r²SCAN_eV": 0.9}], "in_r²SCAN": {"bader_charge_without_and_with_the_hole_e": [-1.3, -0.83], "correction_for_the_hole's_images_already_included_eV": 2.73}}, {"line": "O 1s", "atom": "O7", "which_is": "surface O bonded to H and Hf", "atoms_like_it_with_itself": 1, "bond_lengths_ang": {"H": [0.96], "Hf": [2.08]}, "hydrogen_bonds": ["accepted from N, 1.61 Å from the H"], "height_over_the_clean_face's_outermost_heavy_atom_ang": 0.0, "binding_energy_eV": {"r²SCAN": 535.52, "HSE06": 535.48, "PBEsol": 535.55}, "shifts": [{"from": "the substrate's own line", "eV": {"r²SCAN": 0.78, "HSE06": 0.75, "PBEsol": 0.66}, "initial-state_part_in_r²SCAN_eV": -0.18, "final-state_part_in_r²SCAN_eV": 0.96}], "in_r²SCAN": {"bader_charge_without_and_with_the_hole_e": [-1.31, null], "correction_for_the_hole's_images_already_included_eV": 2.75}}], "agreement_of_the_functionals": {"shifts_whose_sign_they_agree_on": 7, "shifts_whose_sign_they_disagree_on": 0, "their_mean_span": "0.14 eV, or 15% of the shifts' mean size"}, "clean_face's_top_atoms'_binding_energies_in_r²SCAN_eV": ["O bonded to 2 H and Hf, 0.0 Å deep: 537.98", "O bonded to H and Hf, 0.3 Å deep: 535.97", "O bonded to H and 2 Hf, 1.0 Å deep: 536.33", "O bonded to 3 Hf, 1.7 Å deep: 534.41", "O bonded to 4 Hf, 3.0 Å deep: 535.10", "O bonded to 3 Hf, 2.3 Å deep: 534.28"], "structure": {"about": "In Å, with z along the outward normal. The atoms with lines are numbered, and the rest of the species and the slab's nearest atoms follow.", "cell_ang": [[11.87, 0.0, 0.0], [-4.945, 11.033, 0.0], [0.0, 0.0, 26.0]], "atoms": ["Zr1 0.00 0.00 0.00", "N2 2.38 0.02 -0.02", "C3 -3.05 -1.28 -0.24", "N4 0.03 -1.79 0.94", "O5 0.23 -0.01 -2.00", "O6 3.06 -1.88 -1.85", "O7 -2.73 1.92 -1.80", "H -2.55 0.66 -0.81", "H 2.69 -0.61 -0.80", "C 2.98 -0.55 1.19", "C 2.91 1.37 -0.25", "H 4.07 -0.46 1.16", "H 2.61 -0.03 2.08", "H 2.72 -1.60 1.27", "H 2.75 1.98 0.64", "H 2.38 1.86 -1.08", "H 3.97 1.34 -0.50", "N -2.37 0.00 0.00", "C -2.99 0.68 1.14", "H -4.09 -1.12 -0.55", "H -2.53 -1.85 -1.01", "H -3.04 -1.88 0.67", "H -2.64 1.71 1.19", "H -2.74 0.17 2.08", "H -4.09 0.69 1.04", "C 0.42 -3.00 0.23", "C -0.35 -2.04 2.31", "H 0.79 -2.77 -0.77", "H -0.42 -3.70 0.13", "H 1.23 -3.52 0.76", "H -0.66 -1.12 2.81", "H -1.19 -2.75 2.38", "H 0.48 -2.47 2.89", "C -0.01 2.07 2.41", "N 0.00 1.77 1.00", "C -0.05 2.97 0.17", "H 0.01 1.15 3.00", "H 0.86 2.67 2.70", "H -0.91 2.64 2.70", "H -0.06 2.72 -0.90", "H -0.95 3.56 0.37", "H 0.82 3.62 0.34", "H -2.32 2.77 -1.60", "H 3.83 -2.42 -1.62", "H 1.22 0.00 -2.30", "Hf 2.69 -1.91 -3.87", "Hf -2.95 1.79 -3.86", "H -0.82 -1.79 -2.48", "O -1.38 -2.51 -2.80", "Hf 0.14 0.55 -4.27", "O 2.16 0.27 -3.42", "O 4.88 1.28 -2.81", "H 5.40 2.02 -2.44", "O -3.39 3.91 -3.54", "O 1.39 -3.56 -3.34", "O -1.77 -0.03 -3.93", "O -4.19 0.13 -3.33", "O 4.71 -1.31 -4.06", "O -0.89 2.38 -3.99", "H -4.92 3.80 -1.65", "H -2.46 -4.65 -1.80", "Hf 3.20 2.09 -3.89", "Hf -3.08 -1.64 -3.90", "O 3.81 -3.70 -4.08", "O 4.20 -6.09 -2.78", "O 2.09 3.87 -3.32"]}, "run_times": ["the ground state of a slab in VASP, in PBEsol and then r²SCAN and then HSE06, with its answer to a field (181 atoms): 8,128 s on 16 vCPUs (Intel Xeon).", "a core hole of a slab in VASP, in PBEsol and then r²SCAN and then HSE06, 7 runs (181 atoms): 2,243 to 3,371 s each on 16 vCPUs (AMD EPYC, Intel Xeon)."]}